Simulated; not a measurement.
{"formula": "Mg2MnNi2", "space_group": "Immm", "property": "orbital make-up of the electronic states", "method": {"name": "r²SCAN, with Löwdin's projections of the states", "program": "our DFT code", "known_error": "In our tests on 61 crystals, our DFT code and VASP agreed within 0.05 eV on a centre and 1 point on a share nine times in ten, but another choice of orbitals often changes a share by 10 to 60% of itself, and typically moves a centre by 0.1 eV, or by 0.3 for an early metal's d and 0.7 for a metal's p."}, "notes": ["Our DFT code projects the states on free atoms' orbitals, made orthogonal by Löwdin's method, and our own script averages over energy, so counts and shares are approximate.", "A shell's centre is the mean energy of the middle 80% of its filled states, over all its element's atoms, and its marks are the means around their 10% and 90% points. Its count includes its share of the bonds, so a formally empty shell has one too.", "Energies are from the Fermi level, and states are counted down to −12 eV. A shell may have gaps between its marks, so its centre is a mean and needn't be a level. Weight in a distant band can pull a mark far out, and the centre too.", "Densities of states are of both spins, and are converged to about 5%, except beside narrow peaks and in dips. Those at the Fermi level are averaged over about 0.1 eV, so beside a steep edge they take in its tail.", "The remaining notes are on the crystal's structure and ground state.", "r²SCAN can give a metal moments that are too large, or that the real one lacks, and can choose the wrong order."], "caution": "Some of these results are doubtful; see the notes after them.", "values": {"filled_shells": {"Mn 3d": {"electrons_per_atom": 5.7, "centre_eV": -2.96, "lower_mark_eV": -4.0, "upper_mark_eV": -1.1}, "Ni 3d": {"electrons_per_atom": 9.0, "centre_eV": -1.78, "lower_mark_eV": -3.1, "upper_mark_eV": -0.8}}, "states_at_the_fermi_level_per_eV_per_atom": 0.44, "mean_states_per_eV_per_atom_in_ranges_from_the_fermi_level": {"−1.5 to 0 eV": 1.23, "−0.3 to 0 eV": 0.54, "0 to 0.3 eV": 0.36, "0 to 1.5 eV": 0.44}, "shares_at_the_fermi_level_percent": {"Ni 3d": 35, "Mn 3d": 17, "the rest": 48}, "states_at_the_fermi_level_per_eV_per_atom_of_its_element": {"Mn 3d": 0.37, "Ni 3d": 0.38}}, "structure": {"cell": {"a": 3.914, "b": 5.085, "c": 7.609}, "sites": [["Mg", "4i", 0, 0, 0.2968], ["Mn", "2b", 0, 0.5, 0.5], ["Ni", "4g", 0, 0.275, 0]], "relaxed_in": "r²SCAN", "starting_structure": "a calculated one from the Alexandria database"}, "ground_state": {"method": "r²SCAN", "program": "our DFT code", "energy_above_hull_meV_per_atom": 87, "magnetic_order": "ferromagnetic"}, "notes_on_the_results": {"notes": ["Within 1.5 eV of the Fermi level the density of states, per eV and atom and averaged over about 0.1 eV, is highest (2.74) at the lower end of that range. Within 1.5 eV of the Fermi level it is lowest (0.33) at +0.30 eV.", "The rest of the states lies in shells that aren't named, such as most elements' outer s, or in no orbital, as between the atoms. At the Fermi level it is so large that the named shells are a poor description. Most metals' empty p shells aren't projected on, so their neighbours' counts and shares take in part of that weight."]}, "run_times": {"this_property": ["Our DFT code, r²SCAN single point with density of states (5 atoms, 11×11×11 k-mesh, 21×21×21 k-mesh for the density of states, spin-polarised): 53 s on 16 vCPUs (AMD EPYC)."]}}